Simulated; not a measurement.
{"formula": "Ba3CrO6", "space_group": "Cmc2_1", "property": "Seebeck coefficient against doping and temperature", "of": {"carriers": "electrons"}, "method": {"name": "Boltzmann equation at a constant relaxation time, on r²SCAN's bands with spin–orbit coupling", "program": "The DFT code and BoltzTraP2 26.3.1", "known_error": "In our tests on 18 doped crystals with gaps under 1 eV in r²SCAN, it missed 76 measured coefficients by 24 μV/K in the median, and nine in ten by under 100."}, "notes": ["BoltzTraP2 interpolated the bands from 57 k-points that symmetry leaves distinct, and misses further points near the edges by about 2 meV.", "Each mass is that of one parabolic band with as many electrons and the same conductivity or Seebeck coefficient. Those are of the electrons alone, and count the undoped crystal's own among them.", "While one sign of carrier conducts, the coefficient depends on how the relaxation time changes with energy, and not on its length. The second set of values has scattering in proportion to the density of states, which in doped crystals missed measurements by more, nearly always falling short, and sometimes had the wrong sign.", "Doping only moves the Fermi level in the static crystal's bands, which is crude at 10²¹ per cm³. Phonon drag and polarons are left out, and whether the crystal can be so doped or so heated isn't calculated."], "caution": "Some of these results are doubtful; see the notes after them.", "structure": {"cell": {"a": 10.083, "b": 12.743, "c": 6.285}, "sites": [["Ba", "4a", 0, 0.0964, 0], ["Ba", "8b", 0.206, 0.4017, 0.0157], ["Cr", "4a", 0, 0.3142, 0.5646], ["O", "4a", 0, 0.3038, 0.3037], ["O", "4a", 0, 0.4385, 0.6426], ["O", "8b", 0.1315, 0.2579, 0.6694], ["O", "8b", 0.1624, 0.0046, 0.2599]], "relaxed_in": "r²SCAN", "starting_structure": "a calculated one from the Alexandria database"}, "values": {"net_doping_per_cm3": [1e+18, 1e+19, 1e+20, 1e+21], "seebeck_coefficient_microvolt_per_K": {"300 K": [-779, -580, -382, -186], "600 K": [-125, -610, -423, -223], "900 K": [490, 391, -342, -234]}, "seebeck_coefficient_with_scattering_by_density_of_states_microvolt_per_K": {"300 K": [-721, -522, -325, -137], "600 K": [639, -518, -398, -200], "900 K": [568, 592, 45, -214]}, "seebeck_coefficient_by_axis_microvolt_per_K": {"a": {"300 K": [-796, -598, -400, -201], "600 K": [-816, -626, -428, -226], "900 K": [-524, -562, -436, -236]}, "b": {"300 K": [-765, -567, -369, -174], "600 K": [-808, -618, -420, -220], "900 K": [-581, -581, -434, -234]}, "c": {"300 K": [-774, -576, -378, -182], "600 K": [501, -566, -422, -222], "900 K": [556, 564, -104, -230]}}, "conductivity_over_relaxation_time_1e18_per_ohm_m_s": {"300 K": [0.0013, 0.013, 0.13, 1.1], "600 K": [0.0011, 0.0066, 0.065, 0.6], "900 K": [0.047, 0.031, 0.046, 0.39]}, "conductivity_over_relaxation_time_by_axis_1e18_per_ohm_m_s": {"a": {"300 K": [0.0015, 0.015, 0.15, 1.3], "600 K": [0.00083, 0.0078, 0.077, 0.72], "900 K": [0.0045, 0.0074, 0.051, 0.48]}, "b": {"300 K": [0.0016, 0.016, 0.16, 1.3], "600 K": [0.00078, 0.0074, 0.073, 0.67], "900 K": [0.004, 0.0067, 0.047, 0.44]}, "c": {"300 K": [0.00092, 0.0092, 0.09, 0.77], "600 K": [0.0018, 0.0045, 0.043, 0.4], "900 K": [0.13, 0.079, 0.039, 0.26]}}, "undoped_seebeck_coefficient_microvolt_per_K": {"600 K": 703, "900 K": 495}, "undoped_seebeck_coefficient_with_scattering_by_density_of_states_microvolt_per_K": {"600 K": 839, "900 K": 564}, "undoped_seebeck_coefficient_by_axis_microvolt_per_K": {"a": {"600 K": -878, "900 K": -513}, "b": {"600 K": -880, "900 K": -577}, "c": {"600 K": 810, "900 K": 553}}, "undoped_conductivity_over_relaxation_time_1e18_per_ohm_m_s": {"600 K": 0.002, "900 K": 0.05}, "undoped_conductivity_over_relaxation_time_by_axis_1e18_per_ohm_m_s": {"a": {"600 K": 0.0002, "900 K": 0.0043}, "b": {"600 K": 0.00019, "900 K": 0.0037}, "c": {"600 K": 0.0057, "900 K": 0.14}}, "undoped_carriers_of_each_sign_per_cm3": {"600 K": 2.4e+17, "900 K": 7.4e+18}, "fermi_level_above_the_conduction_band_bottom_eV": {"300 K": [-0.19, -0.13, -0.07, -0.01], "600 K": [-0.43, -0.31, -0.19, -0.07], "900 K": [-0.52, -0.48, -0.32, -0.14]}, "conductivity_mass_in_electron_masses": {"300 K": [21, 21, 21, 25], "600 K": [43, 43, 44, 47], "900 K": [67, 67, 67, 72]}, "seebeck_mass_in_electron_masses": {"300 K": [9.1, 9.1, 9.1, 8.5], "600 K": [6.3, 6.3, 6.3, 5.8], "900 K": [4.6, 4.6, 4.6, 4.3]}, "highest_power_factor_over_relaxation_time_1e10_W_per_m_K2_s": {"300 K": 4.0, "600 K": 3.0, "900 K": 2.1}, "doping_at_that_power_factor_per_cm3": {"300 K": 9e+20, "600 K": 1e+21, "900 K": 1e+21}, "seebeck_coefficient_at_that_power_factor_microvolt_per_K": {"300 K": -193, "600 K": -223, "900 K": -234}, "gap_of_these_bands_eV": 0.94}, "ground_state": {"method": "r²SCAN", "program": "dft", "energy_above_hull_meV_per_atom": 18, "magnetic_order": "none"}, "notes_on_the_results": {"notes": ["The undoped crystal's own electrons and holes change the coefficient by 10 μV/K or more up to 10¹⁹ per cm³ at 600 K and up to 10²⁰ at 900 K, and the second set's often at heavier doping and lower temperature too. Those values, of which some even have their sign reversed, hang on the gap, and on giving electrons and holes the same relaxation time. r²SCAN usually makes a gap too narrow. HSE06 gives these bands a gap of 1.86 eV.", "The electrons are so heavy that they may hop rather than move in bands, which the calculation assumes.", "The bands have a gap of 0.94 eV, against a gap of 0.94 eV without spin–orbit coupling.", "Within 0.3 eV of their bottom, the conduction bands have minima at Γ (one valley), at a point near k = (0.35, 0.02, 0.5) (2 valleys, 0.03 eV higher) and at the zone-boundary point k = (0, 0, 0.5) (one valley, shared by 3 bands of one spin, 0.09 eV higher). Here k is in the reciprocal axes of the conventional cell. Valleys with a barrier of under 15 meV between them count as one. Where the coupling parts the spins, a valley that is named for a point may lie beside it.", "The undoped values hang on the gap, and the coefficient above all on the assumption that electrons and holes have the same relaxation time. At 300 K the gap is too wide for the sums to give them.", "The values without an axis are for grains of all orientations side by side. It can conduct under 5% as well along a and along b as it does at best, so the coefficient there is of little use, and a few carriers of the other sign can set it.", "The highest power factor is sought among the dopings of 10¹⁷ to 10²¹ per cm³ that give the coefficient the carriers' own sign, and leave the Fermi level within 0.5 eV of the gap. At 600 and 900 K it is still rising at one of those limits.", "The remaining notes are on the crystal's structure and ground state.", "At its size, the gap in r²SCAN is typically 20 to 40% too narrow, by our tests, and can be under half the real one."]}, "run_times": {"this_property": ["r²SCAN+SOC single point with band energies, 2 runs (20 atoms, 54 k-points): 76 s (bands at 24 k-points) and 3.3 min (bands at 73 k-points) on 16 vCPUs (Intel Xeon).", "BoltzTraP2, band interpolation and Boltzmann transport (20 atoms, 32 bands, 57 irreducible k-points): 4 s on 4 vCPUs (Intel Xeon).", "BoltzTraP2, band interpolation and search for valleys (20 atoms, 32 bands, 57 irreducible k-points): 2 s on 4 vCPUs (Intel Xeon).", "Together these used 74 vCPU-minutes."]}}